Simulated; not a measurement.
{"material": "Pmmn Cu₃Al(001) on Fm-3m Ni(111)", "family": "joints between two conductors", "design": {"substrate": "Ni", "film": "Cu3Al", "fit": 1}, "method": "One abrupt interface between two stoichiometric slabs in vacuum, at 0 K, with the film strained to the substrate. Indices are on the axes of each space group's standard setting. Each crystal was relaxed beforehand in r²SCAN+rVV10 in VASP. The learned potential PET-MAD ranked its faces and endings, and with D3 chose the arrangement, and but for magnetic metals and some other magnets set the film's thinning and inner displacements and each slab's far face, which DFT holds as they are. r²SCAN+rVV10 in our DFT code (PAW, 480 eV, dipole correction) relaxed up to 6 Å on each side of the interface, and the same atoms of each slab alone, for up to three pairs of endings. The values are those of the pair with the highest work of separation less the cost of its two cuts, which is the potential's less what the bare slabs gain in DFT.", "check_against_measurements": {"summary": "The works were compared with published values for 30 pairs. The 6 pairs of solid elements, whose values rest on estimated surface energies, were 0.27 J/m² off (root mean square), but the 24 of a metal on a carbide, nitride or boride, mostly measured as liquid drops and then raised by 28% (the median by which the solid metals' calculated surface energies exceed their liquids' measured surface tensions), were 1.3 J/m² too high on average, and their differences hardly beat predicting none (1.15 against 1.26 J/m²). The work functions of 41 faces, nearly all of elements, were 0.31 eV off, and 0.11 eV too low on average. Works between other compounds, and the distance, are unchecked. About a fifth of the library was added after this comparison: most of its magnets, ordered alloys and semimetals, every crystal of over 24 atoms, and those with Pr, Nd or a noble gas.", "properties": {"work of separation": {"bar": "missed, with an error in a change of 1.18 J/m², against a bar of 0.45 and 1.44 for predicting no change", "least_change_taken_as_resolved": "1.45 J/m²"}, "contact potential": {"bar": "missed, with an error in a change of 0.41 eV, against a bar of 0.30 and 0.82 for predicting no change", "least_change_taken_as_resolved": "0.45 eV"}}}, "warnings": ["Nothing tests how far the two crystals would react in time, or whether this interface could be grown. Other faces, endings or oxygen contents can give very different values."], "substrate": {"formula": "Ni", "space_group": "Fm-3m", "lattice_lengths_A": [3.469, 3.469, 3.469], "face": "(111)", "cells_in_the_ending": 1, "outer_planes_before_relaxing": "Ni, Ni at 2.0 Å", "bare_work_function_eV": 4.96}, "film": {"formula": "Cu3Al", "space_group": "Pmmn", "lattice_lengths_A": [4.175, 5.096, 4.498], "face": "(001)", "cells_in_the_ending": 1, "outer_planes_before_relaxing": "CuAl, Cu₂ at 0.8 Å, Cu₂ at 2.2 Å", "on_the_relaxed_bare_face": "each element's outermost atom lies at a depth of 0.0 Å for Al and 0.0 Å for Cu", "note": "The lattice lengths are the unstrained crystal's, and the bare levels the strained film's.", "bare_work_function_eV": 4.49}, "fit": "1 cell of Cu₃Al(001) on 4 of Ni(111), with [100] along [1-21], in 20.8 Å² and 48 atoms; the film is strained by +1.8% and −3.7% in the plane and +1.2% along its normal", "values": {"work_of_separation_J_per_m2": 3.89, "shortest_distance_across_A": 2.36, "contact_potential_eV": -0.47}, "standard_errors": {"work_of_separation_J_per_m2": 0.03, "contact_potential_eV": 0.14, "shortest_distance_across_A": 0.02}, "definitions": {"work_of_separation_J_per_m2": "The energy to part the interface into two relaxed slabs, with the film still strained.", "shortest_distance_across_A": "The shortest distance between an atom of the substrate and one of the film.", "contact_potential_eV": "The film's work function less the substrate's, on the bare faces that join.", "standard_errors": "Rough allowances for tied endings, a field in a slab, charge in r²SCAN's bands or a semimetal's gap on the k-mesh. They aren't statistical, and leave out the method's own error."}, "search": ["the learned potential PET-MAD, with D3's dispersion, relaxed 32 placings of 2 pairs of endings, and has a work of separation of 4.75 J/m² for this one", "Cu₃Al ends, before relaxing and in one cell of its face, in CuAl, Cu₂ at 0.8 Å, Cu₂ at 2.2 Å", "in the search, ferromagnetic Ni kept its bulk's structure throughout"], "other_endings": ["in the same DFT with Cu₃Al ending in Cu₂, CuAl at 0.8 Å, CuAl at 2.3 Å, which ranks 0.04 J/m² behind: contact potential −0.19 eV and work of separation 3.84 J/m², with a bare work function of 4.77 eV for Cu₃Al and Cu–Ni nearest across (its joined cell's furthest atom, of Cu, moved 0.34 Å)", "another pair of endings ties with the first, in this ranking or in the potential's alone, so its values could have come first"], "bonding": "shortest distance across 2.36 Å (Al–Ni, the film's atom first); contacts within 1.17 times their covalent radii and 0.7 Å of both atoms' shortest: Al–Ni 14.4 per nm² at 2.36–2.39 Å, Cu–Ni 43.2 per nm² at 2.40–2.76 Å", "structure": {"cell_A": [[0.0, 4.249, 0.0], [-4.906, 0.0, 0.0], [0.0, 0.0, 38.4]], "symbols": "Ni Ni Ni Ni Ni Ni Ni Ni Ni Ni Ni Ni Ni Ni Ni Ni Ni Ni Ni Ni Ni Ni Ni Ni Al Cu Cu Cu Cu Cu Cu Al Al Cu Cu Cu Cu Cu Cu Al Al Cu Cu Cu Cu Cu Cu Al", "substrate_atoms": 24, "positions_from_the_learned_potential_A": [[-1.23, 0.71, 7.42], [-2.45, 1.42, 9.42], [-2.45, 0.0, 11.42], [-1.23, 0.71, 13.42], [-2.45, 1.42, 15.43], [-2.45, 0.0, 17.43], [-2.45, 2.83, 7.42], [-3.68, 3.54, 9.42], [-3.68, 2.12, 11.42], [-2.45, 2.83, 13.42], [-3.68, 3.54, 15.43], [-3.68, 2.12, 17.43], [-3.68, 0.71, 7.42], [-4.91, 1.42, 9.42], [0.0, 0.0, 11.42], [-3.68, 0.71, 13.42], [0.0, 1.42, 15.43], [0.0, 0.0, 17.43], [-0.0, 2.83, 7.42], [-1.23, 3.54, 9.42], [-1.23, 2.12, 11.42], [0.0, 2.83, 13.42], [-1.23, 3.54, 15.43], [-1.23, 2.12, 17.43], [-3.67, 2.88, 30.98], [-1.22, 2.88, 30.93], [-2.44, 0.75, 30.28], [-4.9, 0.75, 30.28], [-2.45, 2.87, 28.76], [-4.9, 2.88, 28.76], [-3.68, 0.75, 28.02], [-1.22, 0.75, 27.99], [-3.68, 2.88, 26.55], [-1.22, 2.88, 26.54], [-2.45, 0.75, 25.75], [-4.9, 0.76, 25.75], [-2.45, 2.88, 24.34], [-4.91, 2.88, 24.34], [-3.68, 0.76, 23.58], [-1.22, 0.75, 23.57], [-3.68, 2.88, 22.05], [-1.23, 2.88, 22.03], [-2.45, 0.76, 21.41], [-4.91, 0.76, 21.42], [-2.46, 2.83, 19.71], [-4.9, 2.83, 19.7], [-3.68, 0.69, 19.35], [-1.23, 0.71, 19.29]], "relaxed_positions_A": [[-1.23, 0.71, 7.42], [-2.45, 1.42, 9.42], [-2.45, 0.0, 11.42], [-1.23, 0.72, 13.42], [-2.45, 1.43, 15.44], [-2.46, -0.01, 17.37], [-2.45, 2.83, 7.42], [-3.68, 3.54, 9.42], [-3.68, 2.12, 11.42], [-2.45, 2.83, 13.42], [-3.68, 3.54, 15.38], [-3.68, 2.16, 17.44], [-3.68, 0.71, 7.42], [-4.91, 1.42, 9.42], [0.0, 0.0, 11.42], [-3.68, 0.71, 13.43], [-0.0, 1.43, 15.44], [0.0, -0.01, 17.37], [0.0, 2.83, 7.42], [-1.23, 3.54, 9.42], [-1.23, 2.12, 11.42], [-0.0, 2.83, 13.42], [-1.23, 3.55, 15.39], [-1.23, 2.17, 17.47], [-3.67, 2.87, 31.04], [-1.22, 2.87, 30.99], [-2.44, 0.75, 30.34], [-4.9, 0.75, 30.34], [-2.45, 2.87, 28.82], [-4.9, 2.87, 28.82], [-3.68, 0.75, 28.08], [-1.22, 0.75, 28.05], [-3.68, 2.88, 26.61], [-1.23, 2.87, 26.6], [-2.45, 0.75, 25.81], [-4.9, 0.75, 25.81], [-2.45, 2.88, 24.4], [-4.91, 2.87, 24.4], [-3.68, 0.75, 23.62], [-1.23, 0.75, 23.59], [-3.68, 2.87, 22.1], [-1.23, 2.87, 22.06], [-2.46, 0.75, 21.42], [-4.9, 0.75, 21.42], [-2.46, 2.81, 19.73], [-4.9, 2.81, 19.73], [-3.68, 0.67, 19.32], [-1.23, 0.68, 19.29]], "largest_force_eV_per_A": 0.035}, "run_times": ["structure search with the learned potential PET-MAD and D3 (48 atoms): 72 s on 16 vCPUs (Intel Xeon).", "r²SCAN+rVV10 relaxation of a slab in our DFT code, 5 runs (24 to 48 atoms): 34 to 356 s each on 16 vCPUs (AMD EPYC).", "r²SCAN+rVV10 single point of a slab in our DFT code, 5 runs (24 to 48 atoms): 24 to 425 s each on 16 vCPUs (AMD EPYC)."]}